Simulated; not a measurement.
{"formula": "LaCo4Al", "space_group": "Cmmm", "property": "magnetocrystalline anisotropy and orbital moments", "method": {"name": "r²SCAN with spin–orbit coupling, in the projected form, by second variation, summed by tetrahedra, without the spins' canting", "program": "dft", "known_error": "On 20 ferromagnetic metals in our tests, given their measured structures and orders, it had the measured easy direction for 16 and the anisotropy constant within a factor of two for 10, but another order can reverse its sign. r²SCAN has no unique form for spins that can tilt. On 60 random magnets with small cells, in the DFT code but with smearing, older PAW data and coarser k-meshes, the spin–orbit part in its multicollinear form, which we trust less, differed from the projected form's by a median of 21%, and had the other sign for 6."}, "notes": ["The anisotropy is for 0 K, and includes the dipolar energy. We haven't tested the orbital moments against measurements.", "The remaining notes are on the crystal's structure and ground state.", "r²SCAN puts the magnetic metals Cr, Fe and Co too low in energy beside many of their compounds, so one that has been made can seem unstable, most of all where that element is among its competing phases.", "r²SCAN can give a metal moments that are too large, or that the real one lacks, and can choose the wrong order."], "caution": "Some of these results are doubtful; see the notes after them.", "values": {"anisotropy_constant_MJ_per_m3": 0.042, "anisotropy_energy_meV_per_magnetic_atom": 0.0062, "hard_axis": "b", "direction_is_clear_of_the_k_point_error": false, "orbital_moments_μB": {"spins along c": {"Co1": 0.082, "Co2": 0.084}, "spins along a": {"Co1": 0.086, "Co2": 0.076}}}, "structure": {"cell": {"a": 5.076, "b": 9.222, "c": 3.975}, "sites": [["La", "2a", 0, 0, 0], ["Co", "4f", 0.25, 0.25, 0.5], ["Co", "4i", 0, 0.3068, 0], ["Al", "2c", 0.5, 0, 0.5]], "relaxed_in": "r²SCAN", "starting_structure": "a guess, made by putting other elements into another crystal's structure, and relaxing or resizing it with learned potentials"}, "ground_state": {"method": "r²SCAN", "program": "dft", "energy_above_hull_meV_per_atom": 71, "magnetic_order": "antiferromagnetic"}, "notes_on_the_results": {"notes": ["In the calculated order, spins are parallel out to 2.75 Å, and opposed in all of the Co2–Co2 pairs at 3.56 Å and in none of the Co1–Co1 pairs at 3.98 Å. An element's sites are numbered as they come in the structure. The real crystal's pattern can be another.", "Spin–orbit coupling is added to the collinear state by second variation. In r²SCAN the spin moments within atomic spheres are Co1 ±1.84, Co2 ±1.77 μB.", "The easiest direction comes out as c. Spins along a cost 0.0062 meV per magnetic atom more, and along b, the hardest, 0.2630. The barrier between the first two is K = 0.042 MJ/m³, to within about 0.023 from the k-points and how they are summed. K is too near its error, so which direction is easier isn't settled.", "In meV per magnetic atom, the energy along a less that along c is made of +0.0013 from spin–orbit coupling in second variation with smearing, −0.0002 from removing the smearing and +0.0050 from the dipolar fields between the atoms (without a sample's shape). Half the change in each element's spin–orbit energy is La +0.0947, Co −0.0932, Al +0.0008. That splits what two elements cause together equally between them, and would add up to the first part if second order were exact.", "Orbital moments are means over a site's atoms, projected on orthogonalised (Löwdin) atomic orbitals, in second variation, and positive where parallel to the atom's spin.", "The elements' parts nearly cancel, so second variation may be far off a self-consistent result.", "The dipolar part is summed over the spin density of the run without spin–orbit coupling. It leaves out each atom's field on itself, taking an atom to be all the points that lie nearest to it. With touching spheres as the atoms, it would be +0.0058 meV per magnetic atom, in place of +0.0050.", "In its projected form, r²SCAN sees the spin density only along the direction that is being tested, so a tilt of the spins away from that direction has no exchange field. Symmetry lets the spins cant when they lie along some of these directions. The projected form leaves out the energy of that canting, which can exceed the whole anisotropy, and reverse its sign.", "The finest k-mesh has 1,728 points. The directions' energies are summed on it by tetrahedra, which have no smearing but converge more slowly with the k-mesh. The density, the spin and orbital moments and the elements' shares have a Gaussian smearing of 0.1 eV. The PAW data and the cutoff, of 561 eV, are the defaults of the DFT code.", "The remaining notes are on the crystal's structure and ground state.", "Learned potentials relaxed some other structures of this formula and put them higher, and DFT didn't calculate them, so one may still be lower."]}, "run_times": {"this_property": ["r²SCAN single point (12 atoms, 216 k-points, spin-polarised): 48 s on 4 vCPUs (Intel Xeon).", "NumPy and SciPy, dipolar sum over the spin density: 8 s on 4 vCPUs (Intel Xeon).", "r²SCAN single point with force-theorem magnetic anisotropy, continued from the converged state (12 atoms, 216 k-points, 1,728-point k-mesh for the non-self-consistent bands, spin-polarised): 10 min on 4 vCPUs (Intel Xeon).", "Together these used 46 vCPU-minutes."]}}